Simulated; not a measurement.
{"molecule": "Ga(iPr)", "what": "How isopropylgallium ionises, takes up an electron and breaks into ions, in the gas", "formula": "C3H7Ga", "ligands": {"iPr": "isopropyl"}, "about": "Each species is calculated as one molecule in vacuum, in its lowest form found. Molecules are chosen to fill series, and some have never been made.", "series": ["The ions of M(iPr), in the gas", "The ions of GaX, in the gas", "The ions of GaMeₙ(iPr), in the gas", "The ions of Ga(iPr)ₙ, in the gas", "Ions by the loss of iPr from M(iPr), in the gas", "Ions by the loss of X from GaX, in the gas", "Ions by the loss of iPr from GaMeₙ(iPr), in the gas", "Ions by the loss of iPr from Ga(iPr)ₙ, in the gas"], "method": {"program": "PySCF 2.15.1, with density fitting. Our own code converges most of its orbitals, by direct minimisation, moves the atoms, and does some of its sums in a faster order.", "structures": "Relaxed in ωB97X-D3(BJ) and def2-TZVP (def2-SVP on C and H past 12 atoms), with core potentials beyond Kr, and with diffuse s and p functions for an anion. Differences of its forces gave the harmonic vibrations. Hirshfeld's charges and spins rest on spherical, spin-restricted Hartree–Fock atoms in their ground configurations, with fractional fillings.", "search": "A neutral's shapes, conformers and spins were searched with the learned potential OrbMol-v2, and then with DFT. Each ion was relaxed in its likely spins, first in def2-SVP, from the neutral's structure, from forms that the potential proposed and, with up to 8 atoms, from stretched and bent ones. It's the lowest form that any start reached, even if its bonds changed. Other isomers weren't searched for, and may lie lower.", "energies": "Differences of single points on those structures, with all electrons and scalar relativity (X2C), in x2c-TZVPPall with diffuse s, p and d functions (on H, x2c-TZVPall with a diffuse s). Each electronic state is the lowest found in ωB97X-D3(BJ), and the other methods start from it. Open shells are unrestricted, and so is a singlet where that was found to lower it. The main method is ωB97M-V, whose VV10 term is added after convergence, and B2GP-PLYP is a double hybrid. Each species has the spin that is lowest in ωB97M-V, unless all three other functionals put another lower. PBE0, and r²SCAN more so, tend to spread a hole or an extra electron too widely, which makes such ions too stable. An anion counts only if it holds its electron, in ωB97M-V and at its own structure, since the energy of one that doesn't depends on the basis.", "CCSD(T)": "On BHandHLYP's determinant of the same state, in x2c-QZVPPall with diffuse s to f functions (on H, x2c-TZVPPall with diffuse s and p). The empty orbitals are cut to the natural ones with fillings over about 10⁻⁴, and MP2 adds the rest. The valence is correlated, with the outer core of groups 1 to 12 and the filled d shell of groups 13 and 14. It isn't extrapolated to a complete basis.", "shared_terms": "Every method's value includes the same spin–orbit shift, from two-component X2C with Boettger's screening, in a split-valence basis, with 30% exact and 70% non-collinear Slater exchange, whose spin part is scaled where a transition metal's spin would otherwise change. In tests that scaling itself lowered a state by up to 0.14 eV (2% of an ionisation energy), and which states had it isn't recorded. The shift can also miss much of a degenerate level's lowering, which matters most in small radicals of heavy metals. Adiabatic values and thresholds are for 0 K, with the same unscaled zero-point energies. Vertical ones have none. An affinity is positive where the anion lies below the neutral.", "neutrals_whose_search_was_refined_in_PBE0-D3(BJ)_in_dft": ["iPr"]}, "checks_against_measurements": ["On 58 measured vertical ionisation energies of main-group molecules (all closed-shell, and mostly halides, hydrides and organics), ωB97M-V is off by a mean of 0.14 eV (1.3%), which passes the limit of 3% that was set beforehand, as do its trends. Its mean signed error is -0.7%, and its largest is 0.64 eV. Its differences between related molecules are 8% off, and 123 of the 123 that are clearly not zero have the right sign. The other methods' mean errors are PBE0-D3(BJ) 2.6% on 58, r²SCAN-D4 3.9% on 58, B2GP-PLYP-D3(BJ) 1.5% on 58, CCSD(T) 0.8% on 57.", "On 34 measured adiabatic ionisation energies of main-group molecules (mostly small hydrides, halides and alkyls, and none of Ga, In, Sn or Zn), ωB97M-V is off by a mean of 0.16 eV (1.6%), which passes the limit of 3% that was set beforehand, as do its trends. It had no case like this one, so this counts as unchecked.", "On 16 measured thresholds of dissociative ionisation (of halomethanes, three hydrides and three carbonyls), ωB97M-V is off by a mean of 0.25 eV (2.1%), which passes the limit of 3% that was set beforehand, as do its trends. It had no case like this one, so this counts as unchecked.", "Vertical affinities and the other thresholds have no check of their own."], "check_of_the_search": "120 of these molecules, of up to 25 atoms, were drawn at random and calculated again from other starts, with twice the search. Of 63 main-group ones, 59 kept their ionisation energies and adiabatic affinity within 0.05 eV (about 0.5% of an ionisation energy), and in 1 a value changed by over 0.2 eV or only one search found the ion. Of 57 with a transition metal, 54 kept their ionisation energies and adiabatic affinity within 0.05 eV (about 0.5% of an ionisation energy), and in none a value changed by over 0.2 eV or only one search found the ion.", "check_in_a_second_code": "Psi4 1.11 repeated ωB97M-V's single points for 56 small molecules drawn at random, from its own first guess and with no search for the electronic state. Of 99 adiabatic ionisation energies and affinities, 88 agree within 0.02 eV (about 0.2% of an ionisation energy, or 1% of an affinity), and 9 differ by over 0.1 eV. In 8 of those Psi4's total energies are the higher, as they would be if it stopped in a higher state. The median difference is 0.3 meV. ", "doubts": ["One determinant may give only part of the spin–orbit lowering of the free Ga⁻, so thresholds that produce it may be too high."], "ionisation": {"vertical_ionisation_energy": {"eV": {"ωB97M-V": 7.36, "PBE0-D3(BJ)": 7.23, "r²SCAN-D4": 7.21, "B2GP-PLYP-D3(BJ)": 7.31, "CCSD(T)": 7.45}, "agreement": "They agree on its sign, and span 0.24 eV (3% of ωB97M-V's).", "of_which_eV": {"spin–orbit": 0.0}}, "adiabatic_ionisation_energy": {"eV": {"ωB97M-V": 7.04, "PBE0-D3(BJ)": 6.91, "r²SCAN-D4": 6.89, "B2GP-PLYP-D3(BJ)": 7.01, "CCSD(T)": 7.16}, "agreement": "They agree on its sign, and span 0.27 eV (4% of ωB97M-V's).", "of_which_eV": {"zero-point": -0.01, "spin–orbit": 0.0}}, "the_ion's_relaxation_from_the_neutral's_structure_in_ωB97M-V_eV": -0.31, "the_orbital_that_is_emptied_in_ωB97M-V": {"percent_on": {"C 2p": 39, "Ga 4p": 27, "Ga 4s": 18, "H 1s": 8, "beyond the free atoms' filled and partly filled shells": 5}, "rms_radius_Å": 2.0, "without_that_electron_it_is_a": "doublet"}}, "attachment": {"notes": ["At the neutral's structure, Ga(iPr)⁻ isn't bound in these calculations, so no vertical affinity is given.", "The lowest form found of Ga(iPr)⁻ doesn't hold its electron in ωB97M-V."]}, "breaking": {"a_threshold_is": "The least energy that an electron has to bring, for two parts at rest in their lowest forms. An ion can appear later than that, since no barrier or rate of breaking is calculated, and attachment happens only at the molecule's resonances, which aren't calculated either. A negative threshold means that the step gives out energy. To break a bond into neutrals or an ion pair, an electron usually has to excite the molecule first, which can take several eV more than the energy given. Only the breaks that are listed were calculated, and another, such as one within a ligand or the loss of H2 or HX, may need less.", "breaks": [{"parts": [{"species": "Ga", "name": "gallium atom", "spins": {"Ga": "doublet", "Ga⁺": "singlet", "Ga⁻": "triplet"}, "in_ωB97M-V_eV": {"adiabatic ionisation energy": 5.92, "adiabatic electron affinity": 0.18}}, {"species": "iPr", "name": "isopropyl radical", "spins": {"iPr": "doublet", "iPr⁺": "singlet", "iPr⁻": "singlet"}, "in_ωB97M-V_eV": {"adiabatic ionisation energy": 7.24, "adiabatic electron affinity": -0.29}}], "thresholds": [{"bond dissociation energy at 0 K": "Ga(iPr) → Ga + iPr", "eV": {"ωB97M-V": 2.21, "PBE0-D3(BJ)": 2.13, "r²SCAN-D4": 2.01, "B2GP-PLYP-D3(BJ)": 2.25, "CCSD(T)": 2.28}, "agreement": "They agree on its sign, and span 0.27 eV (12% of ωB97M-V's).", "of_which_eV": {"zero-point": -0.09, "spin–orbit": -0.06}}, {"dissociative ionisation": "e⁻ + Ga(iPr) → Ga⁺ + iPr + 2 e⁻", "eV": {"ωB97M-V": 8.12, "PBE0-D3(BJ)": 8.17, "r²SCAN-D4": 8.17, "B2GP-PLYP-D3(BJ)": 8.2, "CCSD(T)": 8.25}, "agreement": "They agree on its sign, and span 0.13 eV (2% of ωB97M-V's).", "of_which_eV": {"zero-point": -0.09, "spin–orbit": 0.0}, "dissociation_energy_of_Ga(iPr)⁺_into_these_in_ωB97M-V_eV": 1.09}, {"dissociative ionisation": "e⁻ + Ga(iPr) → Ga + iPr⁺ + 2 e⁻", "eV": {"ωB97M-V": 9.45, "PBE0-D3(BJ)": 9.51, "r²SCAN-D4": 9.44, "B2GP-PLYP-D3(BJ)": 9.59, "CCSD(T)": 9.69}, "agreement": "They agree on its sign, and span 0.25 eV (3% of ωB97M-V's).", "of_which_eV": {"zero-point": -0.08, "spin–orbit": -0.06}, "dissociation_energy_of_Ga(iPr)⁺_into_these_in_ωB97M-V_eV": 2.41}, {"dissociative attachment": "e⁻ + Ga(iPr) → Ga⁻ + iPr", "eV": {"ωB97M-V": 2.03, "PBE0-D3(BJ)": 1.8, "r²SCAN-D4": 1.59, "B2GP-PLYP-D3(BJ)": 2.08, "CCSD(T)": 2.02}, "agreement": "They agree on its sign, and span 0.49 eV (24% of ωB97M-V's).", "of_which_eV": {"zero-point": -0.09, "spin–orbit": -0.02}}, {"dissociative attachment": "e⁻ + Ga(iPr) → Ga + iPr⁻", "eV": {"ωB97M-V": 2.5, "PBE0-D3(BJ)": 2.54, "r²SCAN-D4": 2.43, "B2GP-PLYP-D3(BJ)": 2.6, "CCSD(T)": 2.5}, "agreement": "They agree on its sign, and span 0.17 eV (7% of ωB97M-V's).", "of_which_eV": {"zero-point": -0.14, "spin–orbit": -0.06}}, {"ion pair": "e⁻ + Ga(iPr) → Ga⁺ + iPr⁻ + e⁻", "eV": {"ωB97M-V": 8.41, "PBE0-D3(BJ)": 8.57, "r²SCAN-D4": 8.6, "B2GP-PLYP-D3(BJ)": 8.55, "CCSD(T)": 8.48}, "agreement": "They agree on its sign, and span 0.19 eV (2% of ωB97M-V's).", "of_which_eV": {"zero-point": -0.14, "spin–orbit": 0.0}}]}], "notes": ["In ωB97M-V the lowest dissociative ionisation here is e⁻ + Ga(iPr) → Ga⁺ + iPr + 2 e⁻, at 8.12 eV. It's the lowest in the other methods too.", "In ωB97M-V the lowest dissociative attachment here is e⁻ + Ga(iPr) → Ga⁻ + iPr, at 2.03 eV. It's the lowest in the other methods too."]}, "structures": [{"species": "Ga(iPr)", "spin": "singlet", "spins_relaxed": ["singlet", "triplet"], "starts_relaxed": {"by the learned potential": 22, "by DFT": 2}, "in_ωB97X-D3(BJ)": {"parts": [{"part": "Ga", "count": 1, "Hirshfeld_charge_e": 0.23}, {"part": "iPr", "count": 1, "distances_Å": {"Ga–C": 2.039}, "Hirshfeld_charge_e": -0.23}], "zero_point_energy_eV": 2.5, "atoms_Å": "Ga 0.000 0.000 0.000; C -2.903 -0.182 -0.016; C -1.822 0.866 -0.295; C -1.945 2.061 0.657; H -3.914 0.242 -0.072; H -2.800 -0.608 0.991; H -2.861 -1.017 -0.724; H -1.920 1.218 -1.330; H -1.788 1.760 1.701; H -2.939 2.524 0.612; H -1.212 2.843 0.433"}}, {"species": "Ga(iPr)⁺", "spin": "doublet", "⟨S²⟩_in_ωB97M-V": 0.76, "starts_relaxed": {"by the learned potential": 10, "by DFT": 2}, "in_ωB97X-D3(BJ)": {"parts": [{"part": "Ga", "count": 1, "Hirshfeld_charge_e": 0.69, "Hirshfeld_spin": 0.35}, {"part": "iPr", "count": 1, "distances_Å": {"Ga–C": 2.243}, "Hirshfeld_charge_e": 0.31, "Hirshfeld_spin": 0.65}], "zero_point_energy_eV": 2.488, "atoms_Å": "Ga 0.000 0.000 0.000; C -2.949 -0.218 0.065; C -2.028 0.933 -0.226; C -1.966 2.077 0.746; H -3.981 0.137 -0.062; H -2.864 -0.572 1.096; H -2.820 -1.055 -0.624; H -1.943 1.209 -1.280; H -1.873 1.743 1.782; H -2.914 2.628 0.677; H -1.173 2.792 0.516"}}], "run_times": ["search over shapes, conformers and spins, with the learned potential OrbMol-v2 (11 atoms): 17 s on 4 vCPUs (AMD EPYC).", "ωB97X-D3(BJ) relaxations of a neutral species, with its vibrations, and its single points in four functionals and with spin–orbit coupling, and its ions at that structure, its Hartree–Fock orbitals and its dipole in small fields, in PySCF, 3 runs (1 to 11 atoms): 36 to 526 s each on 4 vCPUs (AMD EPYC).", "CCSD(T) in a quadruple-zeta basis, in PySCF, 3 runs (11 atoms): 195 to 449 s each on 8 vCPUs (AMD EPYC).", "search over the ions' shapes, conformers and spins, with the learned potential OrbMol-v2, 2 runs (10 to 11 atoms): 17 to 55 s each on 4 vCPUs (AMD EPYC).", "ωB97X-D3(BJ) relaxations of a cation, with its vibrations, and its single points in four functionals and with spin–orbit coupling, in PySCF, 3 runs (1 to 11 atoms): 10 to 505 s each on 4 vCPUs (AMD EPYC).", "ωB97X-D3(BJ) relaxations of an anion, in PySCF (11 atoms): 661 s on 4 vCPUs (AMD EPYC).", "CCSD(T) in a quadruple-zeta basis, in PySCF, 6 runs (1 to 10 atoms): 9 to 134 s each on 4 vCPUs (AMD EPYC).", "ωB97X-D3(BJ) relaxations of an anion, with its vibrations, and its single points in four functionals and with spin–orbit coupling, in PySCF, 2 runs (1 to 10 atoms): 19 to 250 s each on 4 vCPUs (AMD EPYC)."]}